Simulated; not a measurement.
{"series": "N going under Cu(111)", "what_changes": "the coverage", "about": "These values are gathered from the members' own records, and the series may have further members that aren't given here. A pair of members is compared in the methods that have both. The methods disagree on it if two put it in opposite orders, each by more than any stated margin, and it's otherwise too close to tell if one is within that margin. Signs are counted likewise. A percentage is null where the mean size is within the margin. Agreement between methods doesn't show that they're right.", "quantities": [{"quantity": "the shallow state's energy over that on the face, in eV", "methods_and_checks": ["Plane-wave PAW DFT in VASP 6.6.1, with its usual datasets at 450 eV. rev-vdW-DF2 made the structures, from the proposals of the learned potential PET-MAD. RPBE, BEEF-vdW and r²SCAN+rVV10 are single points on those, with all lengths scaled to each one's own lattice. The face is an ideal one, in a small cell with no other defect, and energies are electronic unless they say otherwise. The shallow zone is the first 2 to 3 Å under the face, and the deep one the next as many. The values are for one atom going under, while any others stay on the face. Our check against measurements, mostly quoted ones, had only lone atoms in pure metals, with no halogen and only two on a lattice site. It added the interstitials' zero-point energies. For the deepest H's energy against the enthalpy of solution in the bulk, in 14 cases (H), rev-vdW-DF2 was off by a mean 0.11 eV (24% of their mean size), and by 21% in the changes between them, which met our mark. The first figure is 42% in RPBE, 52% in BEEF-vdW and 23% in r²SCAN+rVV10. For the face's state against the deepest, beside the enthalpy of segregation, in 15 cases (C, S, Si and H), rev-vdW-DF2 was off by a mean 0.29 eV (23% of their mean size), and by 56% in the changes between them, which missed our mark. The first figure is 25% in RPBE, 25% in BEEF-vdW and 30% in r²SCAN+rVV10. Those on a lattice site were off by 0.70 eV (50%) and 0.75 eV (79%), against measurements that we had marked beforehand as weak. For the barriers against measured ones, most of which are of diffusion in the bulk and were set beside the inner hop's, in 15 cases (C, H, N and O), rev-vdW-DF2 was off by a mean 0.24 eV (18% of their mean size), and by 34% in the changes between them, which missed our mark. The first figure is 17% in RPBE, 19% in BEEF-vdW and 19% in r²SCAN+rVV10."], "members": [{"member": "2.0 on each nm²", "rev-vdW-DF2": 0.28, "RPBE": 0.39, "BEEF-vdW": 0.31, "r²SCAN+rVV10": 0.34}, {"member": "9.9 on each nm²", "note": "The layer has rebuilt the face, with one of the film's atoms 1.4 Å off its clean site. The film's sites are counted from that form, and other such forms may be lower. The state on the face isn't the lowest that was found. A structure with two guests bonded lies 7.90 eV lower, in rev-vdW-DF2 on the structures' mesh, and such structures weren't sought for themselves. The shallow state isn't the lowest that was found. A structure with one of the film's atoms moved by over 1.5 Å lies 4.71 eV lower, in rev-vdW-DF2 on the structures' mesh, and such structures weren't sought for themselves. The deep state isn't the lowest that was found. A structure with two guests bonded lies 4.01 eV lower, in rev-vdW-DF2 on the structures' mesh, and such structures weren't sought for themselves.", "rev-vdW-DF2": -0.87, "RPBE": -0.81, "BEEF-vdW": -0.89, "r²SCAN+rVV10": -0.9}], "agreement": {"margin": 0.05, "all methods": {"on_each_member's_sign": {"agree": 2, "disagree": 0}, "on_each_pair's_order": {"agree": 1, "disagree": 0}}, "RPBE against rev-vdW-DF2": {"on_each_member's_sign": {"agree": 2, "disagree": 0}, "on_each_pair's_order": {"agree": 1, "disagree": 0}, "mean_difference": 0.085, "mean_absolute_difference_as_percent_of_the_mean_size": 14.8, "mean_absolute_difference_in_changes_between_members_as_percent_of_their_mean_size": 4.3}, "BEEF-vdW against rev-vdW-DF2": {"on_each_member's_sign": {"agree": 2, "disagree": 0}, "on_each_pair's_order": {"agree": 1, "disagree": 0}, "mean_difference": 0.005, "mean_absolute_difference_as_percent_of_the_mean_size": 4.3, "mean_absolute_difference_in_changes_between_members_as_percent_of_their_mean_size": 4.3}, "r²SCAN+rVV10 against rev-vdW-DF2": {"on_each_member's_sign": {"agree": 2, "disagree": 0}, "on_each_pair's_order": {"agree": 1, "disagree": 0}, "mean_difference": 0.015, "mean_absolute_difference_as_percent_of_the_mean_size": 7.8, "mean_absolute_difference_in_changes_between_members_as_percent_of_their_mean_size": 7.8}}}, {"quantity": "the deep state's energy over that on the face, in eV", "methods_and_checks": ["Plane-wave PAW DFT in VASP 6.6.1, with its usual datasets at 450 eV. rev-vdW-DF2 made the structures, from the proposals of the learned potential PET-MAD. RPBE, BEEF-vdW and r²SCAN+rVV10 are single points on those, with all lengths scaled to each one's own lattice. The face is an ideal one, in a small cell with no other defect, and energies are electronic unless they say otherwise. The shallow zone is the first 2 to 3 Å under the face, and the deep one the next as many. The values are for one atom going under, while any others stay on the face. Our check against measurements, mostly quoted ones, had only lone atoms in pure metals, with no halogen and only two on a lattice site. It added the interstitials' zero-point energies. For the deepest H's energy against the enthalpy of solution in the bulk, in 14 cases (H), rev-vdW-DF2 was off by a mean 0.11 eV (24% of their mean size), and by 21% in the changes between them, which met our mark. The first figure is 42% in RPBE, 52% in BEEF-vdW and 23% in r²SCAN+rVV10. For the face's state against the deepest, beside the enthalpy of segregation, in 15 cases (C, S, Si and H), rev-vdW-DF2 was off by a mean 0.29 eV (23% of their mean size), and by 56% in the changes between them, which missed our mark. The first figure is 25% in RPBE, 25% in BEEF-vdW and 30% in r²SCAN+rVV10. Those on a lattice site were off by 0.70 eV (50%) and 0.75 eV (79%), against measurements that we had marked beforehand as weak. For the barriers against measured ones, most of which are of diffusion in the bulk and were set beside the inner hop's, in 15 cases (C, H, N and O), rev-vdW-DF2 was off by a mean 0.24 eV (18% of their mean size), and by 34% in the changes between them, which missed our mark. The first figure is 17% in RPBE, 19% in BEEF-vdW and 19% in r²SCAN+rVV10."], "members": [{"member": "2.0 on each nm²", "rev-vdW-DF2": 0.55, "RPBE": 0.66, "BEEF-vdW": 0.54, "r²SCAN+rVV10": 0.65}, {"member": "5.9 on each nm²", "note": "The state on the face isn't the lowest that was found. A structure with two guests bonded lies 2.50 eV lower, in rev-vdW-DF2 on the structures' mesh, and such structures weren't sought for themselves. The shallow state isn't the lowest that was found. A structure with one of the film's atoms moved by over 1.5 Å lies 0.57 eV lower, in rev-vdW-DF2 on the structures' mesh, and such structures weren't sought for themselves. The deep state has a whole plane of the film shifted sideways by 0.4 Å, so its energy may depend on the slab's size.", "rev-vdW-DF2": 0.45, "RPBE": 0.64, "BEEF-vdW": 0.47, "r²SCAN+rVV10": 0.54}, {"member": "9.9 on each nm²", "note": "The layer has rebuilt the face, with one of the film's atoms 1.4 Å off its clean site. The film's sites are counted from that form, and other such forms may be lower. The state on the face isn't the lowest that was found. A structure with two guests bonded lies 7.90 eV lower, in rev-vdW-DF2 on the structures' mesh, and such structures weren't sought for themselves. The shallow state isn't the lowest that was found. A structure with one of the film's atoms moved by over 1.5 Å lies 4.71 eV lower, in rev-vdW-DF2 on the structures' mesh, and such structures weren't sought for themselves. The deep state isn't the lowest that was found. A structure with two guests bonded lies 4.01 eV lower, in rev-vdW-DF2 on the structures' mesh, and such structures weren't sought for themselves.", "rev-vdW-DF2": -0.91, "RPBE": -0.83, "BEEF-vdW": -0.9, "r²SCAN+rVV10": -0.97}], "agreement": {"margin": 0.05, "all methods": {"on_each_member's_sign": {"agree": 3, "disagree": 0}, "on_each_pair's_order": {"agree": 2, "disagree": 0, "too_close_to_tell": 1}}, "RPBE against rev-vdW-DF2": {"on_each_member's_sign": {"agree": 3, "disagree": 0}, "on_each_pair's_order": {"agree": 2, "disagree": 0, "too_close_to_tell": 1}, "mean_difference": 0.127, "mean_absolute_difference_as_percent_of_the_mean_size": 19.9, "mean_absolute_difference_in_changes_between_members_as_percent_of_their_mean_size": 7.5}, "BEEF-vdW against rev-vdW-DF2": {"on_each_member's_sign": {"agree": 3, "disagree": 0}, "on_each_pair's_order": {"agree": 3, "disagree": 0}, "mean_difference": 0.00667, "mean_absolute_difference_as_percent_of_the_mean_size": 2.1, "mean_absolute_difference_in_changes_between_members_as_percent_of_their_mean_size": 2.1}, "r²SCAN+rVV10 against rev-vdW-DF2": {"on_each_member's_sign": {"agree": 3, "disagree": 0}, "on_each_pair's_order": {"agree": 3, "disagree": 0}, "mean_difference": 0.0433, "mean_absolute_difference_as_percent_of_the_mean_size": 13.1, "mean_absolute_difference_in_changes_between_members_as_percent_of_their_mean_size": 11.0}}}]}